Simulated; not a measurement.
{"formula": "CrPt3", "space_group": "Pm-3m", "property": "the formation energy and the cohesive energy", "method": {"name": "the RPA on formation and cohesion, starting from the crystal as relaxed in r²SCAN", "program": "VASP 6.6.1", "as_run": ["VASP calculated the energy by the RPA, with exact exchange, on r²SCAN's orbitals, for the structure that r²SCAN relaxed, and moved no atom."], "by_quantity": ["formation energy, cohesive energy: RPA"], "in_general": "Exact exchange plus correlation in the random-phase approximation (RPA), on r²SCAN's orbitals, for the relaxed crystal, its elements and most free atoms, without vibrations. It takes metals and magnets. In our tests it missed 41 measured formation enthalpies by 0.05 eV per atom on average, and r²SCAN by 0.07. Twelve light insulators' cohesive energies were 0.1 to 0.4 eV per atom below the measurements in Goldzak et al. (2022). VASP gives the exchange and correlation energies. In a second check, our DFT code repeats them for the crystal and most elements, but no free atom. Our own scripts combine and extrapolate runs with several cutoffs, k-meshes, boxes and frozen cores.", "caveats": ["In our two tests on magnetic alloys the RPA was no surer than r²SCAN: both came within 0.02 eV per atom of CoPt's measured formation enthalpy, and bound FePt about 0.1 too strongly.", "The error is judged from the changes with the k-mesh and from tests against a second program. The cohesive energy's error also has an allowance for the free atoms, which is largest, and partly a guess, for an open d shell. Both errors leave out the RPA's own error.", "The RPA's orbitals, r²SCAN's and not PBEsol's, were chosen here partly because they matched measured energies and volumes slightly better, in tests that may have included this crystal."]}, "notes": ["VASP calculated the energy by the RPA, with exact exchange, on r²SCAN's orbitals, for the structure that r²SCAN relaxed, and moved no atom.", "In our two tests on magnetic alloys the RPA was no surer than r²SCAN: both came within 0.02 eV per atom of CoPt's measured formation enthalpy, and bound FePt about 0.1 too strongly.", "Each code has its own such shift, which cancels in a formation energy as far as the atoms keep their elements' moments.", "The error is judged from the changes with the k-mesh and from tests against a second program. The cohesive energy's error also has an allowance for the free atoms, which is largest, and partly a guess, for an open d shell. Both errors leave out the RPA's own error. The calculations went as far as 32 k-points for CrPt₃, with reduced cutoffs on the finest mesh."], "structure": {"cell": {"a": 3.9}, "sites": [["Cr", "1a", 0, 0, 0], ["Pt", "3c", 0, 0.5, 0.5]], "relaxed_in": "r²SCAN", "starting_structure": "a measured one from the Crystallography Open Database"}, "values": {"formation_energy_by_the_RPA_in_eV_per_atom": -0.33, "cohesive_energy_by_the_RPA_in_eV_per_atom": 5.42}, "notes_on_the_results": {"notes": ["Formation energy by the RPA: −0.33 ± 0.04 eV per atom, from antiferromagnetic bcc Cr (space group Im-3m) and fcc Pt (space group Fm-3m), whose energies were found beforehand. r²SCAN makes the moments of metallic Cr too large, so the magnetic part of its energy is the RPA's on PBEsol's orbitals, which in VASP lowers the metal's energy by 0.10 eV for each Cr atom. Solid Pt is as r²SCAN+rVV10 relaxed it, and Cr as PBE did.", "r²SCAN itself gives a formation energy of −0.335 eV per atom.", "Cohesive energy by the RPA: 5.42 ± 0.20 eV per atom, from free atoms, without zero-point motion. For comparison, it gives 3.62 for antiferromagnetic bcc Cr and 5.6 ± 0.3 for fcc Pt, in eV per atom.", "r²SCAN itself gives a cohesive energy of 5.47 eV per atom. On the same structure as the RPA, exact exchange alone gives −0.2 eV per atom, so that without correlation the crystal wouldn't be bound. All of these leave out spin–orbit coupling, which lowers a free atom of Pt, whose shell is open. That alone would make a measured cohesive energy lower, by up to about 0.40 eV per atom.", "CrPt₃ was run with spin, in the magnetic order that it was relaxed in, and r²SCAN's orbitals give it up to 3.0 μB on an atom.", "The energy of CrPt₃ is lowered by an estimated 0.03 eV per atom, in step with its pure elements' when their magnetism is taken from PBEsol's orbitals, which give truer moments."], "on_the_method": {"uncertainty_of_the_calculation": {"formation energy": "0.04 eV per atom", "cohesive energy": "0.2 eV per atom"}}}, "run_times": {"this_calculation": ["Choice of k-meshes: 1 s on 4 vCPUs (Intel Xeon).", "VASP, r²SCAN ground state, 2 runs (16 atoms, spin-polarised): 54 s (9 k-points) and 2.9 h (1,944 k-points) on 16 vCPUs (AMD EPYC).", "VASP, RPA@r²SCAN total energy with its ground state (16 atoms, 9 k-points, 460 eV cutoff, all bands, 307 eV response cutoff, spin-polarised): 6.4 h on 32 vCPUs (AMD EPYC).", "VASP, RPA@r²SCAN total energy at reduced cutoffs with its ground state, 3 runs (16 atoms, 380 eV cutoff, bands to 220 eV, 150 eV response cutoff, spin-polarised): from 36 min (9 k-points) to 4.6 h (32 k-points) on 32 vCPUs, summing to 6.7 h.", "Together these used 463 vCPU-hours."]}}